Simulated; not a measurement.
{"material": "amorphous Al₁O₁.₂₉N₀.₁₄ on 3C-SiC", "family": "amorphous insulators on silicon, germanium and other cubic channels", "design": {"channel": "3C-SiC", "host": "Al", "guest": null, "share": 0.2, "nitrogen": 0.1}, "what": "one periodic stack of amorphous Al₁O₁.₂₉N₀.₁₄ and 3C-SiC(001), with two interfaces", "formula": "Al42C60N8O71Si70", "method": "A stack is periodic, with two abrupt interfaces on 3C-SiC(001), and has no native oxide, interlayer, hydrogen or fixed charge. Both of the channel's faces end in Si. The insulator has just enough extra anions to take the electrons of the faces' cut bonds. The insulator was melted and quenched between the faces by the learned potential PET-MAD, with every mass set to 25 u, under restraints that keep the channel whole, its back bonds free of anions, the anions apart and the film unpolarised. Then r²SCAN relaxed it for up to about eight steps at one k-point, with the channel's inner planes held, and lined up the two sides by the potentials at their atoms. The insulator's edges are medians over 6 cells of the glass alone, which PET-MAD quenched and r²SCAN relaxed. They are from PBE0 with 1/ε∞ of exact exchange, in one snapshot of PET-MAD's zero-point and 300 K vibrations. The channel's edges are HSE06's at r²SCAN's lattice, with the valence edge raised as spin–orbit coupling raises r²SCAN's. The code is our DFT code, but for the channel's lattice and spin–orbit shift and the glass's ε∞, which are VASP's.", "check_against_measurements": {"summary": "This method failed its check, against internal photoemission from one group on 12 channels and photoemission from seven groups on silicon. Between channels, a change in the insulator's conduction edge over the channel's valence edge was 0.68 eV off (root mean square), where 0.5 was allowed and predicting no change gives 0.70. A change of insulator was 0.69 eV off for electrons, against 0.64, and 0.87 for holes, against 0.92. Without silica, both were about twice as far off as predicting no change. Against internal photoemission, the conduction edges of insulators other than silica lay 0.5 eV too low on silicon, on average, and 0.5 eV too high on germanium. Barriers for holes were 0.7 eV too high on average, and Al₂O₃'s and HfO₂'s on silicon 0.9 to 2.3 eV too high. Nine of the alloy channels weren't compared, SiGe among them. The channel's gap, which the barrier for electrons subtracts, is unchecked, as are the density, the permittivity and the bonds.", "properties": {}}, "caveats": ["The potential feels no long-range field, and it sets where the ions near the interface end up, and so the interface's dipole. Melting eight pairs again in r²SCAN moved their mean barriers by up to 0.7 eV, and the standard errors leave that out.", "A stack has a gap if r²SCAN gives it over 0.3 eV at its one k-point. The others are averaged in, and the mean is unsound if they are the majority.", "By our own rule, a cell is partly crystallised if its cations' strongest Bragg peak is over half a perfect crystal's. Glassy ones have 0.15 to 0.4 of it, and some lie between.", "The hybrid's gaps of these glasses can miss those of real films by about 2 eV either way. Silica's is 9.9 eV against a measured 8.9 (Afanas'ev and Stesmans, 2000)."], "this_stack": {"electron_barrier_ev": 3.148, "hole_barrier_ev": 1.115, "r2scan_gap_at_one_k_point_ev": 1.524}, "mean_of_all_stacks": {"electron_barrier_ev": 2.34, "hole_barrier_ev": 1.918, "percent_with_a_gap": 100.0}, "partly_crystallised": false, "strongest_bragg_peak_of_the_cations": 0.325, "mean_atom_of_the_channel_faces": {"bonds_to_insulator_anions": 2.1, "bonds_to_insulator_cations": 0.0, "bonds_along_the_face": 0.0, "share_with_under_four_bonds": 0.0}, "largest_force_left_ev_angstrom": 0.701, "quench_ps": 13.8, "structure_from_learned_potential": {"lattice_angstrom": [[8.708, 4.354, 0.0], [-4.354, 8.708, 0.0], [0.0, 0.0, 29.567]], "sites_fractional": [["Si", 0.0192, 0.0153, 0.4498], ["Si", 0.3133, 0.1019, 0.4382], ["Si", 0.2361, 0.4027, 0.445], ["Si", 0.516, 0.5057, 0.4391], ["Si", 0.3879, 0.7942, 0.4395], ["Si", 0.6715, 0.8841, 0.4392], ["Si", 0.5912, 0.1936, 0.4373], ["Si", 0.8685, 0.3013, 0.4484], ["Si", 0.8028, 0.6011, 0.4406], ["Si", 0.0973, 0.698, 0.442], ["C", 0.2591, 0.2523, 0.4047], ["C", 0.3484, 0.9484, 0.4037], ["C", 0.4502, 0.6501, 0.4034], ["C", 0.5522, 0.3494, 0.4035], ["C", 0.6434, 0.0425, 0.4038], ["C", 0.7451, 0.7462, 0.4035], ["C", 0.8483, 0.4469, 0.4063], ["C", 0.9508, 0.1549, 0.4118], ["C", 0.0472, 0.8569, 0.4095], ["C", 0.1531, 0.545, 0.4079], ["Si", 0.1006, 0.2031, 0.3701], ["Si", 0.196, 0.9011, 0.3684], ["Si", 0.2991, 0.5983, 0.3681], ["Si", 0.4029, 0.3014, 0.3665], ["Si", 0.4972, 0.9975, 0.3662], ["Si", 0.5985, 0.6988, 0.3665], ["Si", 0.7024, 0.3998, 0.3674], ["Si", 0.8009, 0.098, 0.3698], ["Si", 0.898, 0.8028, 0.3695], ["Si", 0.0013, 0.4962, 0.3699], ["C", 0.15, 0.05, 0.3313], ["C", 0.45, 0.15, 0.3313], ["C", 0.35, 0.45, 0.3313], ["C", 0.65, 0.55, 0.3313], ["C", 0.55, 0.85, 0.3313], ["C", 0.85, 0.95, 0.3313], ["C", 0.75, 0.25, 0.3313], ["C", 0.05, 0.35, 0.3313], ["C", 0.95, 0.65, 0.3313], ["C", 0.25, 0.75, 0.3313], ["Si", 0.0, 0.0, 0.2945], ["Si", 0.3, 0.1, 0.2945], ["Si", 0.2, 0.4, 0.2945], ["Si", 0.5, 0.5, 0.2945], ["Si", 0.4, 0.8, 0.2945], ["Si", 0.7, 0.9, 0.2945], ["Si", 0.6, 0.2, 0.2945], ["Si", 0.9, 0.3, 0.2945], ["Si", 0.8, 0.6, 0.2945], ["Si", 0.1, 0.7, 0.2945], ["C", 0.25, 0.25, 0.2577], ["C", 0.35, 0.95, 0.2577], ["C", 0.45, 0.65, 0.2577], ["C", 0.55, 0.35, 0.2577], ["C", 0.65, 0.05, 0.2577], ["C", 0.75, 0.75, 0.2577], ["C", 0.85, 0.45, 0.2577], ["C", 0.95, 0.15, 0.2577], ["C", 0.05, 0.85, 0.2577], ["C", 0.15, 0.55, 0.2577], ["Si", 0.1, 0.2, 0.2209], ["Si", 0.2, 0.9, 0.2209], ["Si", 0.3, 0.6, 0.2209], ["Si", 0.4, 0.3, 0.2209], ["Si", 0.5, 1.0, 0.2209], ["Si", 0.6, 0.7, 0.2209], ["Si", 0.7, 0.4, 0.2209], ["Si", 0.8, 0.1, 0.2209], ["Si", 0.9, 0.8, 0.2209], ["Si", 1.0, 0.5, 0.2209], ["C", 0.15, 0.05, 0.1841], ["C", 0.45, 0.15, 0.1841], ["C", 0.35, 0.45, 0.1841], ["C", 0.65, 0.55, 0.1841], ["C", 0.55, 0.85, 0.1841], ["C", 0.85, 0.95, 0.1841], ["C", 0.75, 0.25, 0.1841], ["C", 0.05, 0.35, 0.1841], ["C", 0.95, 0.65, 0.1841], ["C", 0.25, 0.75, 0.1841], ["Si", 0.0, 0.0, 0.1473], ["Si", 0.3, 0.1, 0.1473], ["Si", 0.2, 0.4, 0.1473], ["Si", 0.5, 0.5, 0.1473], ["Si", 0.4, 0.8, 0.1473], ["Si", 0.7, 0.9, 0.1473], ["Si", 0.6, 0.2, 0.1473], ["Si", 0.9, 0.3, 0.1473], ["Si", 0.8, 0.6, 0.1473], ["Si", 0.1, 0.7, 0.1473], ["C", 0.25, 0.25, 0.1104], ["C", 0.35, 0.95, 0.1104], ["C", 0.45, 0.65, 0.1104], ["C", 0.55, 0.35, 0.1104], ["C", 0.65, 0.05, 0.1104], ["C", 0.75, 0.75, 0.1104], ["C", 0.85, 0.45, 0.1104], ["C", 0.95, 0.15, 0.1104], ["C", 0.05, 0.85, 0.1104], ["C", 0.15, 0.55, 0.1104], ["Si", 0.0992, 0.2024, 0.0748], ["Si", 0.2014, 0.9054, 0.0735], ["Si", 0.2987, 0.6047, 0.0756], ["Si", 0.3984, 0.2995, 0.0734], ["Si", 0.4984, 0.0005, 0.0691], ["Si", 0.5986, 0.7037, 0.0729], ["Si", 0.7003, 0.397, 0.0761], ["Si", 0.7967, 0.0968, 0.0737], ["Si", 0.8995, 0.7998, 0.0747], ["Si", 0.9999, 0.501, 0.0754], ["C", 0.1483, 0.0575, 0.0371], ["C", 0.4453, 0.1533, 0.0311], ["C", 0.3457, 0.4573, 0.039], ["C", 0.6516, 0.5466, 0.0408], ["C", 0.5462, 0.8508, 0.0275], ["C", 0.8466, 0.9445, 0.0371], ["C", 0.746, 0.2496, 0.0384], ["C", 0.0473, 0.354, 0.0382], ["C", 0.9519, 0.6489, 0.0383], ["C", 0.2509, 0.7519, 0.0375], ["Si", 0.9959, 0.0036, 0.0039], ["Si", 0.2789, 0.1273, 0.9945], ["Si", 0.1932, 0.4148, 0.0034], ["Si", 0.5015, 0.5006, 0.0074], ["Si", 0.3855, 0.778, 0.9924], ["Si", 0.7204, 0.8707, 0.9932], ["Si", 0.5979, 0.2221, 0.9983], ["Si", 0.8972, 0.2976, 0.0037], ["Si", 0.8036, 0.5831, 0.0048], ["Si", 0.0983, 0.71, 0.0035], ["Al", 0.8018, 0.9936, 0.5246], ["N", 0.2452, 0.6656, 0.7197], ["O", 0.5325, 0.2548, 0.8748], ["O", 0.7939, 0.1732, 0.6125], ["Al", 0.0585, 0.7081, 0.6983], ["O", 0.9095, 0.6066, 0.7074], ["O", 0.6794, 0.2669, 0.7982], ["O", 0.8488, 0.4414, 0.9778], ["O", 0.2413, 0.2832, 0.9749], ["O", 0.5184, 0.5066, 0.821], ["Al", 0.6511, 0.3285, 0.9093], ["Al", 0.1551, 0.065, 0.5372], ["N", 0.814, 0.0944, 0.7387], ["N", 0.2663, 0.4204, 0.7882], ["Al", 0.9521, 0.3543, 0.8646], ["O", 0.2858, 0.7549, 0.5896], ["Al", 0.9131, 0.9374, 0.754], ["O", 0.331, 0.0072, 0.5463], ["Al", 0.5959, 0.6662, 0.6201], ["O", 0.6392, 0.0563, 0.54], ["O", 0.8362, 0.9439, 0.5801], ["O", 0.5353, 0.8069, 0.7162], ["O", 0.5182, 0.7807, 0.8878], ["Al", 0.1575, 0.5865, 0.9079], ["O", 0.6987, 0.0053, 0.6643], ["Al", 0.9576, 0.7623, 0.841], ["O", 0.4532, 0.1446, 0.469], ["O", 0.949, 0.6507, 0.4665], ["O", 0.7721, 0.7394, 0.8497], ["O", 0.7538, 0.7122, 0.9755], ["Al", 0.4002, 0.9048, 0.5972], ["O", 0.2498, 0.1955, 0.6547], ["Al", 0.8504, 0.2372, 0.7777], ["O", 0.4354, 0.1887, 0.7966], ["Al", 0.5845, 0.1351, 0.835], ["Al", 0.3548, 0.8298, 0.7114], ["O", 0.502, 0.3162, 0.6459], ["O", 0.078, 0.7031, 0.6383], ["O", 0.4808, 0.0867, 0.7128], ["Al", 0.9231, 0.4281, 0.6929], ["O", 0.5689, 0.8319, 0.6039], ["O", 0.0928, 0.9755, 0.5858], ["O", 0.8559, 0.4772, 0.8334], ["Al", 0.164, 0.9108, 0.9172], ["O", 0.6631, 0.1773, 0.9512], ["O", 0.9109, 0.3597, 0.4968], ["Al", 0.6465, 0.9712, 0.7197], ["N", 0.9628, 0.3735, 0.7507], ["O", 0.3106, 0.7047, 0.8218], ["O", 0.5312, 0.9537, 0.8238], ["Al", 0.9088, 0.5432, 0.7753], ["O", 0.4903, 0.0704, 0.6081], ["Al", 0.8129, 0.1516, 0.6758], ["O", 0.4666, 0.6295, 0.973], ["O", 0.488, 0.4273, 0.7301], ["Al", 0.6953, 0.5645, 0.8362], ["O", 0.9427, 0.1499, 0.9775], ["Al", 0.1586, 0.3155, 0.6222], ["Al", 0.684, 0.6893, 0.7257], ["Al", 0.6031, 0.4141, 0.6824], ["O", 0.7221, 0.5817, 0.7717], ["O", 0.9932, 0.1055, 0.6607], ["O", 0.6383, 0.514, 0.8985], ["O", 0.3326, 0.5476, 0.8933], ["Al", 0.4256, 0.1488, 0.6578], ["O", 0.0791, 0.5327, 0.5557], ["Al", 0.1621, 0.8521, 0.6214], ["O", 0.2794, 0.4542, 0.6125], ["O", 0.0481, 0.8567, 0.977], ["O", 0.5428, 0.3724, 0.9755], ["O", 0.7239, 0.2289, 0.4673], ["Al", 0.3644, 0.8808, 0.8285], ["O", 0.9772, 0.04, 0.5053], ["Al", 0.3517, 0.0869, 0.7576], ["O", 0.087, 0.2284, 0.5693], ["Al", 0.9488, 0.082, 0.6025], ["O", 0.1844, 0.0551, 0.4713], ["O", 0.2267, 0.9642, 0.8601], ["O", 0.6571, 0.5535, 0.4667], ["Al", 0.4465, 0.3997, 0.5936], ["O", 0.1683, 0.3326, 0.4878], ["Al", 0.3215, 0.5044, 0.7373], ["O", 0.6423, 0.5953, 0.6731], ["Al", 0.823, 0.0889, 0.9153], ["O", 0.7635, 0.336, 0.6864], ["Al", 0.3401, 0.5286, 0.8328], ["N", 0.027, 0.6778, 0.7913], ["O", 0.5547, 0.5355, 0.587], ["Al", 0.1211, 0.3003, 0.7769], ["N", 0.2849, 0.9306, 0.6612], ["Al", 0.1491, 0.0606, 0.6886], ["O", 0.1456, 0.5635, 0.9738], ["O", 0.7908, 0.9038, 0.4752], ["Al", 0.0606, 0.0522, 0.846], ["Al", 0.054, 0.3796, 0.5299], ["O", 0.0748, 0.7441, 0.8917], ["O", 0.189, 0.1586, 0.7407], ["Al", 0.6524, 0.873, 0.8627], ["Al", 0.4728, 0.1252, 0.5419], ["O", 0.7256, 0.0393, 0.866], ["O", 0.2649, 0.034, 0.9516], ["N", 0.3008, 0.9089, 0.7676], ["N", 0.0114, 0.2196, 0.8226], ["O", 0.9685, 0.9313, 0.8129], ["Al", 0.4933, 0.6201, 0.9097], ["O", 0.0332, 0.4039, 0.6493], ["O", 0.4228, 0.2882, 0.5506], ["O", 0.5277, 0.8421, 0.4669], ["O", 0.7565, 0.9447, 0.9472], ["O", 0.245, 0.7489, 0.4675], ["Al", 0.1786, 0.5999, 0.5972], ["Al", 0.1925, 0.7468, 0.7771], ["O", 0.7682, 0.8392, 0.7409], ["O", 0.3801, 0.4629, 0.4675], ["O", 0.0763, 0.4408, 0.8935], ["O", 0.0017, 0.0202, 0.9023], ["Al", 0.6757, 0.0181, 0.604], ["Al", 0.5152, 0.3512, 0.7878], ["O", 0.0473, 0.8892, 0.7146], ["O", 0.2911, 0.7869, 0.947], ["O", 0.8284, 0.2738, 0.8998]]}, "structure_after_r2scan": {"lattice_angstrom": [[8.708, 4.354, 0.0], [-4.354, 8.708, 0.0], [0.0, 0.0, 29.567]], "sites_fractional": [["Si", 0.0169, 0.0146, 0.4501], ["Si", 0.3127, 0.1018, 0.438], ["Si", 0.2349, 0.4023, 0.4443], ["Si", 0.5153, 0.505, 0.4385], ["Si", 0.3898, 0.7945, 0.439], ["Si", 0.6735, 0.8856, 0.4385], ["Si", 0.5909, 0.1936, 0.437], ["Si", 0.8692, 0.3014, 0.448], ["Si", 0.8028, 0.6004, 0.4401], ["Si", 0.0984, 0.6979, 0.4413], ["C", 0.2585, 0.2518, 0.4044], ["C", 0.3487, 0.9487, 0.4034], ["C", 0.4509, 0.65, 0.403], ["C", 0.5519, 0.3491, 0.4031], ["C", 0.6436, 0.0432, 0.4033], ["C", 0.7458, 0.7464, 0.4033], ["C", 0.8486, 0.4468, 0.4058], ["C", 0.9507, 0.1545, 0.4116], ["C", 0.0474, 0.8573, 0.4093], ["C", 0.1533, 0.545, 0.4073], ["Si", 0.1004, 0.2027, 0.3703], ["Si", 0.1963, 0.9013, 0.3686], ["Si", 0.2996, 0.5983, 0.3682], ["Si", 0.4024, 0.3013, 0.3667], ["Si", 0.4974, 0.9977, 0.3663], ["Si", 0.599, 0.699, 0.3666], ["Si", 0.7021, 0.3995, 0.3676], ["Si", 0.801, 0.0984, 0.37], ["Si", 0.8986, 0.8029, 0.3696], ["Si", 0.0012, 0.4964, 0.3698], ["C", 0.15, 0.05, 0.3313], ["C", 0.45, 0.15, 0.3313], ["C", 0.35, 0.45, 0.3313], ["C", 0.65, 0.55, 0.3313], ["C", 0.55, 0.85, 0.3313], ["C", 0.85, 0.95, 0.3313], ["C", 0.75, 0.25, 0.3313], ["C", 0.05, 0.35, 0.3313], ["C", 0.95, 0.65, 0.3313], ["C", 0.25, 0.75, 0.3313], ["Si", 0.0, 0.0, 0.2945], ["Si", 0.3, 0.1, 0.2945], ["Si", 0.2, 0.4, 0.2945], ["Si", 0.5, 0.5, 0.2945], ["Si", 0.4, 0.8, 0.2945], ["Si", 0.7, 0.9, 0.2945], ["Si", 0.6, 0.2, 0.2945], ["Si", 0.9, 0.3, 0.2945], ["Si", 0.8, 0.6, 0.2945], ["Si", 0.1, 0.7, 0.2945], ["C", 0.25, 0.25, 0.2577], ["C", 0.35, 0.95, 0.2577], ["C", 0.45, 0.65, 0.2577], ["C", 0.55, 0.35, 0.2577], ["C", 0.65, 0.05, 0.2577], ["C", 0.75, 0.75, 0.2577], ["C", 0.85, 0.45, 0.2577], ["C", 0.95, 0.15, 0.2577], ["C", 0.05, 0.85, 0.2577], ["C", 0.15, 0.55, 0.2577], ["Si", 0.1, 0.2, 0.2209], ["Si", 0.2, 0.9, 0.2209], ["Si", 0.3, 0.6, 0.2209], ["Si", 0.4, 0.3, 0.2209], ["Si", 0.5, 1.0, 0.2209], ["Si", 0.6, 0.7, 0.2209], ["Si", 0.7, 0.4, 0.2209], ["Si", 0.8, 0.1, 0.2209], ["Si", 0.9, 0.8, 0.2209], ["Si", 1.0, 0.5, 0.2209], ["C", 0.15, 0.05, 0.1841], ["C", 0.45, 0.15, 0.1841], ["C", 0.35, 0.45, 0.1841], ["C", 0.65, 0.55, 0.1841], ["C", 0.55, 0.85, 0.1841], ["C", 0.85, 0.95, 0.1841], ["C", 0.75, 0.25, 0.1841], ["C", 0.05, 0.35, 0.1841], ["C", 0.95, 0.65, 0.1841], ["C", 0.25, 0.75, 0.1841], ["Si", 0.0, 0.0, 0.1473], ["Si", 0.3, 0.1, 0.1473], ["Si", 0.2, 0.4, 0.1473], ["Si", 0.5, 0.5, 0.1473], ["Si", 0.4, 0.8, 0.1473], ["Si", 0.7, 0.9, 0.1473], ["Si", 0.6, 0.2, 0.1473], ["Si", 0.9, 0.3, 0.1473], ["Si", 0.8, 0.6, 0.1473], ["Si", 0.1, 0.7, 0.1473], ["C", 0.25, 0.25, 0.1104], ["C", 0.35, 0.95, 0.1104], ["C", 0.45, 0.65, 0.1104], ["C", 0.55, 0.35, 0.1104], ["C", 0.65, 0.05, 0.1104], ["C", 0.75, 0.75, 0.1104], ["C", 0.85, 0.45, 0.1104], ["C", 0.95, 0.15, 0.1104], ["C", 0.05, 0.85, 0.1104], ["C", 0.15, 0.55, 0.1104], ["Si", 0.0999, 0.2001, 0.0745], ["Si", 0.2004, 0.9008, 0.0735], ["Si", 0.2981, 0.6043, 0.074], ["Si", 0.4004, 0.3013, 0.0739], ["Si", 0.5035, 0.0002, 0.0707], ["Si", 0.5999, 0.7045, 0.0729], ["Si", 0.6997, 0.3997, 0.0757], ["Si", 0.7967, 0.0976, 0.0736], ["Si", 0.9024, 0.7981, 0.0731], ["Si", 0.0026, 0.5021, 0.0733], ["C", 0.1498, 0.0532, 0.037], ["C", 0.4543, 0.1563, 0.0344], ["C", 0.3465, 0.4534, 0.0379], ["C", 0.6514, 0.5491, 0.0399], ["C", 0.5515, 0.8513, 0.0302], ["C", 0.847, 0.9464, 0.037], ["C", 0.7471, 0.2519, 0.0384], ["C", 0.0503, 0.3486, 0.0376], ["C", 0.9598, 0.6507, 0.0346], ["C", 0.2546, 0.7539, 0.0361], ["Si", 0.9937, 0.0075, 0.004], ["Si", 0.2999, 0.1067, 0.0008], ["Si", 0.1994, 0.3944, 0.0019], ["Si", 0.4985, 0.5097, 0.0062], ["Si", 0.3892, 0.8081, 0.994], ["Si", 0.718, 0.8721, 0.9939], ["Si", 0.5995, 0.2287, 0.9985], ["Si", 0.8976, 0.2997, 0.0036], ["Si", 0.806, 0.5862, 0.0039], ["Si", 0.1183, 0.7092, 0.9946], ["Al", 0.8022, 0.991, 0.5248], ["N", 0.2451, 0.6636, 0.7198], ["O", 0.5275, 0.2588, 0.8752], ["O", 0.7934, 0.1686, 0.6112], ["Al", 0.0537, 0.7058, 0.6998], ["O", 0.9052, 0.6004, 0.7051], ["O", 0.678, 0.267, 0.7986], ["O", 0.8484, 0.4419, 0.9772], ["O", 0.2485, 0.252, 0.9752], ["O", 0.5145, 0.5079, 0.8195], ["Al", 0.6483, 0.3331, 0.9091], ["Al", 0.1557, 0.0645, 0.5377], ["N", 0.8112, 0.0916, 0.7379], ["N", 0.264, 0.4199, 0.7879], ["Al", 0.9513, 0.3592, 0.8637], ["O", 0.2824, 0.7533, 0.5897], ["Al", 0.9119, 0.9338, 0.7524], ["O", 0.3303, 0.0062, 0.5472], ["Al", 0.5968, 0.6652, 0.6186], ["O", 0.6384, 0.0509, 0.5398], ["O", 0.8354, 0.9374, 0.58], ["O", 0.5324, 0.8079, 0.7162], ["O", 0.5121, 0.7878, 0.8963], ["Al", 0.1613, 0.5872, 0.9098], ["O", 0.6985, 0.0035, 0.6637], ["Al", 0.9392, 0.7558, 0.8356], ["O", 0.453, 0.1445, 0.4679], ["O", 0.9495, 0.6503, 0.4652], ["O", 0.7541, 0.7429, 0.8466], ["O", 0.7531, 0.7149, 0.9747], ["Al", 0.396, 0.9037, 0.5993], ["O", 0.2524, 0.1939, 0.6539], ["Al", 0.8478, 0.2335, 0.7772], ["O", 0.4351, 0.1869, 0.7963], ["Al", 0.5776, 0.1354, 0.8364], ["Al", 0.3517, 0.8286, 0.7115], ["O", 0.5034, 0.3182, 0.645], ["O", 0.0765, 0.6988, 0.6392], ["O", 0.4801, 0.0857, 0.7124], ["Al", 0.9239, 0.4235, 0.6911], ["O", 0.5665, 0.8315, 0.6041], ["O", 0.0917, 0.9729, 0.5859], ["O", 0.8568, 0.4854, 0.8322], ["Al", 0.1128, 0.8795, 0.9128], ["O", 0.6619, 0.1833, 0.9508], ["O", 0.911, 0.3595, 0.4963], ["Al", 0.6472, 0.9703, 0.7191], ["N", 0.961, 0.3697, 0.7493], ["O", 0.3, 0.7033, 0.8238], ["O", 0.5148, 0.9544, 0.8294], ["Al", 0.9035, 0.5403, 0.772], ["O", 0.4906, 0.0702, 0.6085], ["Al", 0.8125, 0.1494, 0.6752], ["O", 0.4565, 0.6438, 0.9732], ["O", 0.4868, 0.4237, 0.7296], ["Al", 0.6906, 0.5646, 0.8345], ["O", 0.9401, 0.1517, 0.9769], ["Al", 0.1617, 0.313, 0.6214], ["Al", 0.6783, 0.6886, 0.7246], ["Al", 0.6034, 0.4134, 0.6823], ["O", 0.7172, 0.5775, 0.7696], ["O", 0.9934, 0.1066, 0.66], ["O", 0.6379, 0.517, 0.8972], ["O", 0.337, 0.5456, 0.8937], ["Al", 0.4286, 0.1523, 0.6578], ["O", 0.0777, 0.5331, 0.5553], ["Al", 0.1582, 0.8483, 0.6221], ["O", 0.2808, 0.453, 0.6113], ["O", 0.0402, 0.8701, 0.9736], ["O", 0.5422, 0.379, 0.9746], ["O", 0.7243, 0.2293, 0.4663], ["Al", 0.3483, 0.8825, 0.8299], ["O", 0.9778, 0.0398, 0.5059], ["Al", 0.351, 0.0852, 0.7574], ["O", 0.0915, 0.2284, 0.5685], ["Al", 0.9471, 0.0762, 0.6025], ["O", 0.1837, 0.0545, 0.471], ["O", 0.2086, 0.9561, 0.864], ["O", 0.6569, 0.5529, 0.4656], ["Al", 0.4485, 0.4012, 0.5923], ["O", 0.1656, 0.3348, 0.487], ["Al", 0.3214, 0.5027, 0.7372], ["O", 0.636, 0.5947, 0.6722], ["Al", 0.8102, 0.0934, 0.9162], ["O", 0.7633, 0.3334, 0.6845], ["Al", 0.3366, 0.5255, 0.8337], ["N", 0.0162, 0.6845, 0.7844], ["O", 0.5553, 0.5374, 0.5845], ["Al", 0.1188, 0.2989, 0.7765], ["N", 0.2844, 0.9277, 0.6606], ["Al", 0.1494, 0.0593, 0.6877], ["O", 0.1485, 0.536, 0.9729], ["O", 0.7948, 0.9096, 0.4737], ["Al", 0.0471, 0.052, 0.8459], ["Al", 0.0533, 0.3795, 0.5299], ["O", 0.0433, 0.7275, 0.8866], ["O", 0.1897, 0.1586, 0.7398], ["Al", 0.6403, 0.8757, 0.8671], ["Al", 0.4737, 0.1223, 0.5445], ["O", 0.7177, 0.0413, 0.8662], ["O", 0.3458, 0.9659, 0.9734], ["N", 0.2961, 0.9073, 0.7683], ["N", 0.0068, 0.2199, 0.8221], ["O", 0.9593, 0.9308, 0.812], ["Al", 0.4943, 0.6206, 0.9117], ["O", 0.0362, 0.4011, 0.6482], ["O", 0.4264, 0.287, 0.5501], ["O", 0.5303, 0.8422, 0.4658], ["O", 0.742, 0.9476, 0.9471], ["O", 0.2462, 0.7486, 0.4663], ["Al", 0.1767, 0.5978, 0.5975], ["Al", 0.19, 0.7419, 0.7769], ["O", 0.7682, 0.8355, 0.7382], ["O", 0.3791, 0.4624, 0.4663], ["O", 0.0847, 0.4429, 0.8889], ["O", 0.9848, 0.0175, 0.9014], ["Al", 0.6746, 0.0122, 0.6038], ["Al", 0.5142, 0.3499, 0.7876], ["O", 0.0458, 0.8911, 0.7121], ["O", 0.2274, 0.7511, 0.9457], ["O", 0.8256, 0.2779, 0.8984]]}, "definitions": "The barrier for holes is the channel's valence edge less the insulator's, and that for electrons is the insulator's conduction edge less the channel's. By our own rule, the glass's valence edge passes over one filled level for every 20 anions, which in oxides usually puts it 0.2 to 0.7 eV under the highest, and with nitrogen can put it further. Its conduction edge passes over up to as many empty levels that are spread over fewer than ten atoms.", "run_times": ["r²SCAN and HSE06 on the channel's crystal in our DFT code (8 atoms): 9 s on 16 vCPUs (AMD EPYC).", "melt, quench and vibrations of the glass with PET-MAD, 6 runs (124 atoms): 1,336 to 3,092 s each on 4 vCPUs (AMD EPYC, Intel Xeon).", "r²SCAN relaxation of the glass in our DFT code, 6 runs (124 atoms): 96 to 401 s each on 16 vCPUs (AMD EPYC, Intel Xeon).", "levels of the glass in our DFT code, once with HSE06 and twice with dielectric-dependent PBE0, 6 runs (124 atoms): 102 to 258 s each on 16 vCPUs (AMD EPYC, Intel Xeon).", "melt and quench of the insulator on the channel with PET-MAD, 10 runs (251 atoms): 717 to 2,773 s each on 16 vCPUs (AMD EPYC, Intel Xeon).", "r²SCAN relaxation of the stack in our DFT code, 10 runs (251 atoms): 54 to 214 s each on 16 vCPUs (AMD EPYC, Intel Xeon)."]}